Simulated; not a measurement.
{"formula": "PdPt14Sb", "space_group": "Cmmm", "property": "relaxed structure and formation energy", "method": {"name": "r²SCAN", "program": "our DFT code", "known_error": "On alloys and other crystals with few anions or none in our tests, it missed measured formation enthalpies by 0.05 eV per atom and volumes by 1.5% on average. Its competing phases and elements may have used any of our builds. Put on one zero, their energies agreed within 0.13 meV per atom in nine of ten, but about one magnetic run in fifty ended in another state."}, "notes": ["A learned potential took the relaxation's first steps, and DFT finished it. No distortion of lower symmetry was looked for, except any that an order of spins or orbitals brings, so the crystal may be unstable against one.", "The values with spin–orbit coupling rest on a further run, with no atom moved. All the others leave it out. In our tests on six compounds, our DFT code and VASP differed by 0.01 eV per atom on average in the coupling's effect on the formation energy.", "The hull is built from a list of measured and predicted phases of these elements, in the same method. Most of those were relaxed by a learned potential and then loosely by DFT, which in a few left the potential's cell as it was.", "In our tests the cohesive energies of 22 transition metals missed by 0.4 eV per atom on average, and a compound carries its elements' errors in proportion.", "The states at the Fermi level are averaged over about 0.1 eV.", "A label such as Pt1 counts that element's sites, in the structure's order.", "The formation energy is relative to fcc Pd (ferromagnetic in r²SCAN, unlike the real metal; the moments lower that metal by about 10 meV per Pd atom), fcc Pt and rhombohedral Sb.", "Our list of phases has no other structure of this formula, so none was compared."], "values": {"formation_energy_eV_per_atom": -0.062, "energy_above_hull_meV_per_atom": 18, "cohesive_energy_eV_per_atom": 5.45, "band_gap_eV": 0.0, "states_at_fermi_level_per_eV_per_atom": 1.05, "unenhanced_sommerfeld_coefficient_mJ_per_K2_per_mol_of_atoms": 2.46, "density_g_per_cm3": 19.5, "volume_Å3_per_atom": 15.75, "magnetic_order": "none", "formation_energy_with_spin_orbit_eV_per_atom": -0.045, "band_gap_with_spin_orbit_eV": 0.0, "states_at_fermi_level_with_spin_orbit_per_eV_per_atom": 1.01, "dimensions_of_bonding": 3, "is_polar": false, "nearest_neighbours_Å": {"Pt–Pt": 2.71, "Pd–Sb": 2.73}, "neighbours": {"Pd": "2 Sb at 2.73 Å and 8 Pt (4 at 2.76 and 4 at 2.78 Å)", "Pt1, Pt2, Pt4 and Pt5": "10 Pt at 2.73 to 2.78 Å", "Pt3": "6 Pt (2 at 2.73 and 4 at 2.78 Å), 2 Pd at 2.76 Å and 2 Sb at 2.76 Å", "Pt6": "8 Pt at 2.71 to 2.78 Å, 1 Sb at 2.77 Å and 1 Pd at 2.78 Å", "Sb": "2 Pd at 2.73 Å and 8 Pt (4 at 2.76 and 4 at 2.77 Å)"}, "lowest_mixture_of_other_formulas": [{"formula": "Pt", "share_of_atoms": 0.777}, {"formula": "Pt5Sb2", "space_group": "Cmcm", "share_of_atoms": 0.137, "formation_energy_eV_per_atom": -0.302, "structure_is_by_analogy": true}, {"formula": "Pd8Sb3", "space_group": "R-3c", "share_of_atoms": 0.086, "formation_energy_eV_per_atom": -0.45, "structure_is_from": "the Materials Project"}], "energy_above_that_mixture_meV_per_atom": 18}, "structure": {"cell": {"a": 5.456, "b": 9.599, "c": 9.623}, "sites": [["Pd", "2a", 0, 0, 0], ["Pt", "2c", 0.5, 0, 0.5], ["Pt", "2d", 0, 0, 0.5], ["Pt", "4e", 0.25, 0.25, 0], ["Pt", "4f", 0.25, 0.25, 0.5], ["Pt", "8n", 0, 0.2472, 0.2515], ["Pt", "8o", 0.2514, 0, 0.251], ["Sb", "2b", 0.5, 0, 0]], "relaxed_in": "r²SCAN", "before_relaxation": {"source": "a calculated one from the Alexandria database", "space_group": "Cmmm", "cell": {"a": 5.525, "b": 9.663, "c": 9.666}, "sites": [["Pd", "2a", 0, 0, 0], ["Pt", "2c", 0.5, 0, 0.5], ["Pt", "2d", 0, 0, 0.5], ["Pt", "4e", 0.25, 0.25, 0], ["Pt", "4f", 0.25, 0.25, 0.5], ["Pt", "8n", 0, 0.247, 0.2511], ["Pt", "8o", 0.2519, 0, 0.251], ["Sb", "2b", 0.5, 0, 0]]}}, "notes_on_the_results": {"notes": ["No lower state came from starting with parallel or opposed spins."]}, "run_times": {"relaxation_and_ground_state": ["The learned potential PET-MAD, first guess at the structure, which DFT may not use (16 atoms): 13 s on 4 vCPUs (Intel Xeon).", "Our DFT code, r²SCAN single point, 3 runs (16 atoms): from 25 s (144 k-points, light settings) to 46 s (48 k-points, spin-polarised) on 4 vCPUs (Intel Xeon), summing to 1.7 min.", "Our DFT code, r²SCAN single point, 18 runs: from 7 s to 41 s (both of those: 16 atoms, 144 k-points, spin-polarised, light settings) on 16 vCPUs, summing to 4.7 min.", "Our DFT code, r²SCAN relaxation (16 atoms, 180 k-points, 5 steps): 8 s on 16 vCPUs (AMD EPYC).", "Our DFT code, r²SCAN single point with band energies (16 atoms, 180 k-points, bands at 154 k-points): 25 s on 16 vCPUs (Intel Xeon).", "Our DFT code, r²SCAN single point with density of states (16 atoms, 81 k-points, 648-point k-mesh for the density of states): 9 s on 16 vCPUs (AMD EPYC).", "Our DFT code, r²SCAN+SOC single point with density of states (16 atoms, 81 k-points, 648-point k-mesh for the density of states): 35 s on 16 vCPUs (AMD EPYC).", "Together these used 1.7 vCPU-hours."]}}